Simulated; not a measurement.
{"formula": "SrHfSi3O9", "space_group": "P-6c2", "property": "point defect", "of": {"defect": "Al on Si's site"}, "method": {"name": "HSE06 supercell at one k-point, with the atoms held where r²SCAN left them after a search in PBEsol, and corrected for its size", "program": "VASP 6.6.1, with our DFT code for the band gap and the permittivities, and pydefect 0.10.1 for the correction", "known_error": "Only two deep acceptors' levels were checked, which were 0.06 and 0.13 eV deeper than measured; it binds localised holes less deeply than our study in r²SCAN, by up to 2 eV in the widest gaps."}, "notes": ["Charges from +1 to −1 were calculated, in a supercell of 84 atoms whose images lie 10.0 Å apart. There, at one mean-value k-point, away from Γ, VASP relaxed nine defect structures with PBEsol, and then, with r²SCAN, the best at each charge that the defect held. A relaxation stops, often at its first step in the second functional, once it is predicted to gain under 4 meV more in the first or 8 meV in the second, and that gain is counted. One that runs out of steps may have up to 50 meV left. The size correction (after Kumagai and Oba) uses a static permittivity of 8.3.", "Only the nearest neighbours are listed, so longer bonds may be left out.", "The remaining notes are on the crystal's structure and ground state.", "The gap in r²SCAN is typically 20 to 30% too narrow, by our tests."], "caution": "Some of these results are doubtful; see the notes after them.", "structure": {"cell": {"a": 6.622, "c": 10.036}, "sites": [["Sr", "2a", 0, 0, 0], ["Hf", "2c", "1/3", "2/3", 0], ["Si", "6k", 0.4333, 0.052, 0.25], ["O", "6k", 0.419, 0.2912, 0.25], ["O", "12l", 0.0877, 0.394, 0.1157]], "relaxed_in": "r²SCAN", "starting_structure": "a guess, made by putting other elements into another crystal's structure, and relaxing or resizing it with learned potentials"}, "values": {"host_band_gap_eV": 6.54, "stable_charges": [0, -1], "further_charges_may_be_stable": true, "transition_levels": [{"charges": "0/-1", "above_valence_band_eV": 0.98, "below_conduction_band_eV": 5.56}]}, "ground_state": {"method": "r²SCAN", "program": "our DFT code", "energy_above_hull_meV_per_atom": 2, "magnetic_order": "none"}, "notes_on_the_results": {"notes": ["VASP then ran HSE06 on two of the defect's structures and on the perfect cell, with the atoms held. Those are the states that were stable in r²SCAN or might become so, and the hybrid hasn't tested any other charge. The valence-band top is the perfect cell's highest level, moved by r²SCAN's step from its k-point to the true top, and the gap of 6.5 eV is HSE06's by our DFT code. These values leave out spin–orbit coupling, which hardly changes the ground state's gap.", "As the Fermi level rises through the gap, the defect's charge goes from 0 to −1. (0/−1) lies 0.98 eV above the valence-band top and 5.56 eV below the conduction-band bottom. No positive state was found to be stable in the gap (but no starting structure put a second hole into the first one's distortion).", "Counting from the valence-band top, the study from r²SCAN's energies, in the same gap, has (0/−1) at 1.77 eV. That study's energy at a charge of 0 isn't plain r²SCAN's, whose self-interaction tends to spread a carrier. The trapped hole's energy is taken from its orbital, as calculated in the same structure without that carrier.", "At a charge of −1, it has 4 O at 1.73 Å, where Si had 4 O at 1.62 Å. At a charge of 0, with one unpaired electron and 80% of the atoms' spin on one O, it has 4 O at 1.70 to 1.79 Å, where Si had 4 O at 1.62 Å.", "With self-interaction taken out, the study in r²SCAN traps a hole 1.77 eV from the valence-band top, at a charge of 0. Methods can differ by half an eV or more on such a carrier, even on one structure.", "HSE06 often makes so wide a gap too narrow, by a few tenths of an eV or, in the widest, by over 2 eV, so levels may lie further from one edge or both than is given, and one just inside the true gap may be missed."]}, "run_times": {"this_property": ["Our DFT code, r²SCAN single point (28 atoms, 48 k-points): 16 s on 4 vCPUs (Intel Xeon).", "Our DFT code, HSE06 single point with band energies (28 atoms, 18 k-points, bands at 1 k-point): 89 s on 16 vCPUs (Intel Xeon).", "Our DFT code, r²SCAN single point with band energies (28 atoms, 75 k-points, bands at 4 k-points): 23 s on 4 vCPUs (Intel Xeon).", "Our DFT code, r²SCAN DFPT Γ-point phonons, permittivity and Born charges with their ground state (28 atoms, 48 k-points, further k-points of its own for the field's response): 80 s on 16 vCPUs (AMD EPYC).", "pydefect, finite-size charge corrections, 18 runs: 2 to 4 s each on 4 vCPUs, summing to 50 s.", "Its runs, timed or not, include those on the perfect crystal, and the semilocal search for the defect's structures."]}}